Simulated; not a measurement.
{"series": "Exchange of Me in SiMe3Z with H2O, in the gas", "what_changes": "the ligand Z, which stays", "about": "These values are gathered from the members' own records, and the series may have further members that aren't given here. A pair of members is compared in the methods that have both. The methods disagree on it if two put it in opposite orders, each by more than any stated margin, and it's otherwise too close to tell if one is within that margin. Signs are counted likewise. A percentage is null where the mean size is within the margin. Agreement between methods doesn't show that they're right.", "quantities": [{"quantity": "the reaction's enthalpy at 298 K, in kJ/mol", "methods_and_checks": ["Single points, in Gaussian bases, on PBE0-D3(BJ) structures, with shared vibrational and spin–orbit terms. CCSD(T) is in a triple-zeta basis, with MP2's correction to quadruple zeta. A member may never have been made. The check that follows covers only the members that are marked as within it. On 30 measured exchange enthalpies (nearly all the mean, per ligand, of replacing all of a centre's halides, methyls or hydrides with HF or water), ωB97M-V is off by a mean of 5 kJ/mol (11%), and passes the marks that were set beforehand."], "members": [{"member": "SiHMe3 (Z = H)", "note": "It's within the check.", "ωB97M-V": -98.9, "PBE0-D3(BJ)": -92.0, "r²SCAN-D4": -102.1, "ωB97M(2)": -99.7, "CCSD(T)": -100.0}, {"member": "SiMe4 (Z = Me)", "note": "It's within the check.", "ωB97M-V": -102.2, "PBE0-D3(BJ)": -95.3, "r²SCAN-D4": -105.7, "ωB97M(2)": -102.9, "CCSD(T)": -103.1}, {"member": "SiMe3Cl (Z = Cl)", "note": "It's within the check.", "ωB97M-V": -103.6, "PBE0-D3(BJ)": -96.9, "r²SCAN-D4": -107.7, "ωB97M(2)": -104.2, "CCSD(T)": -104.6}, {"member": "SiMe3(NMe2) (Z = NMe2, dimethylamido)", "note": "It's within the check.", "ωB97M-V": -112.4, "PBE0-D3(BJ)": -105.7, "r²SCAN-D4": -116.5, "ωB97M(2)": -113.3, "CCSD(T)": -113.5}, {"member": "SiMe3(NEt2) (Z = NEt2, diethylamido)", "note": "It's within the check.", "ωB97M-V": -112.2, "PBE0-D3(BJ)": -105.5, "r²SCAN-D4": -116.1, "ωB97M(2)": -113.2, "CCSD(T)": -113.4}, {"member": "SiMe3(NC4H8) (Z = NC4H8, pyrrolidino)", "note": "It's within the check.", "ωB97M-V": -110.4, "PBE0-D3(BJ)": -103.8, "r²SCAN-D4": -114.4, "ωB97M(2)": -111.1, "CCSD(T)": -111.4}, {"member": "SiMe3(NHSiMe3) (Z = NHSiMe3, trimethylsilylamido)", "note": "It's within the check.", "ωB97M-V": -111.6, "PBE0-D3(BJ)": -104.6, "r²SCAN-D4": -115.8, "ωB97M(2)": -112.6, "CCSD(T)": -112.6}, {"member": "SiMe3(OMe) (Z = OMe, methoxo)", "note": "It's within the check.", "ωB97M-V": -113.3, "PBE0-D3(BJ)": -106.3, "r²SCAN-D4": -116.7, "ωB97M(2)": -114.3, "CCSD(T)": -114.7}, {"member": "SiMe3(OEt) (Z = OEt, ethoxo)", "note": "It's within the check.", "ωB97M-V": -113.1, "PBE0-D3(BJ)": -106.1, "r²SCAN-D4": -116.6, "ωB97M(2)": -114.0, "CCSD(T)": -114.5}], "agreement": {"margin": 4.0, "all methods": {"on_each_member's_sign": {"agree": 9, "disagree": 0}, "on_each_pair's_order": {"agree": 19, "disagree": 0, "too_close_to_tell": 17}}, "PBE0-D3(BJ) against ωB97M-V": {"on_each_member's_sign": {"agree": 9, "disagree": 0}, "on_each_pair's_order": {"agree": 19, "disagree": 0, "too_close_to_tell": 17}, "mean_difference": 6.83, "mean_absolute_difference_as_percent_of_the_mean_size": 6.3, "mean_absolute_difference_in_changes_between_members_as_percent_of_their_mean_size": 3.0}, "r²SCAN-D4 against ωB97M-V": {"on_each_member's_sign": {"agree": 9, "disagree": 0}, "on_each_pair's_order": {"agree": 19, "disagree": 0, "too_close_to_tell": 17}, "mean_difference": -3.77, "mean_absolute_difference_as_percent_of_the_mean_size": 3.5, "mean_absolute_difference_in_changes_between_members_as_percent_of_their_mean_size": 7.1}, "ωB97M(2) against ωB97M-V": {"on_each_member's_sign": {"agree": 9, "disagree": 0}, "on_each_pair's_order": {"agree": 19, "disagree": 0, "too_close_to_tell": 17}, "mean_difference": -0.844, "mean_absolute_difference_as_percent_of_the_mean_size": 0.8, "mean_absolute_difference_in_changes_between_members_as_percent_of_their_mean_size": 2.9}, "CCSD(T) against ωB97M-V": {"on_each_member's_sign": {"agree": 9, "disagree": 0}, "on_each_pair's_order": {"agree": 19, "disagree": 0, "too_close_to_tell": 17}, "mean_difference": -1.12, "mean_absolute_difference_as_percent_of_the_mean_size": 1.0, "mean_absolute_difference_in_changes_between_members_as_percent_of_their_mean_size": 3.4}}}, {"quantity": "the saddle point's enthalpy over the separate reactants at 298 K, in kJ/mol", "methods_and_checks": ["Single points, in Gaussian bases, on PBE0-D3(BJ) structures, with shared vibrational and spin–orbit terms. CCSD(T) is in a triple-zeta basis, with MP2's correction to quadruple zeta. A member may never have been made. The check that follows covers only the members that are marked as within it. A check on 9 measured activation energies (of β-hydride elimination from alkyls of B, Al and Ga, and of the decay of SiH4, Si2H6 and GeH4) missed its marks, as only 5 gave a saddle in PBE0. With ωB97M-V added for such saddles, 9 of the same cases give one, and ωB97M-V is off by a mean of 10 kJ/mol (6.3%), and most on Si2H6, whose saddle lies under its products. Its changes between like molecules are 83% off, and too few are clear for a verdict. Any complex of the two reactants isn't calculated here. Where a Lewis acid meets a base such as NH3 or H2O, the barrier from their complex can be higher by 100 kJ/mol or more."], "members": [{"member": "SiHMe3 (Z = H)", "ωB97M-V": 188.7, "PBE0-D3(BJ)": 181.7, "r²SCAN-D4": 175.6, "ωB97M(2)": 196.4, "CCSD(T)": 197.7}, {"member": "SiMe4 (Z = Me)", "ωB97M-V": 196.9, "PBE0-D3(BJ)": 190.2, "r²SCAN-D4": 181.5, "ωB97M(2)": 204.0, "CCSD(T)": 205.3}, {"member": "SiMe3Cl (Z = Cl)", "ωB97M-V": 181.5, "PBE0-D3(BJ)": 173.5, "r²SCAN-D4": 166.4, "ωB97M(2)": 189.4, "CCSD(T)": 191.4}, {"member": "SiMe3(NMe2) (Z = NMe2, dimethylamido)", "ωB97M-V": 180.4, "PBE0-D3(BJ)": 173.8, "r²SCAN-D4": 163.9, "ωB97M(2)": 186.8, "CCSD(T)": 188.8}, {"member": "SiMe3(NEt2) (Z = NEt2, diethylamido)", "ωB97M-V": 183.2, "PBE0-D3(BJ)": 177.4, "r²SCAN-D4": 167.6, "ωB97M(2)": 188.8, "CCSD(T)": 189.6}, {"member": "SiMe3(NC4H8) (Z = NC4H8, pyrrolidino)", "ωB97M-V": 178.9, "PBE0-D3(BJ)": 172.4, "r²SCAN-D4": 162.9, "ωB97M(2)": 185.8, "CCSD(T)": 188.0}, {"member": "SiMe3(NHSiMe3) (Z = NHSiMe3, trimethylsilylamido)", "ωB97M-V": 179.8, "PBE0-D3(BJ)": 172.9, "r²SCAN-D4": 162.7, "ωB97M(2)": 185.7, "CCSD(T)": 187.0}, {"member": "SiMe3(OMe) (Z = OMe, methoxo)", "ωB97M-V": 177.8, "PBE0-D3(BJ)": 172.7, "r²SCAN-D4": 166.1, "ωB97M(2)": 185.3, "CCSD(T)": 186.5}, {"member": "SiMe3(OEt) (Z = OEt, ethoxo)", "ωB97M-V": 178.3, "PBE0-D3(BJ)": 173.4, "r²SCAN-D4": 167.1, "ωB97M(2)": 185.8, "CCSD(T)": 187.0}], "agreement": {"margin": 4.0, "all methods": {"on_each_member's_sign": {"agree": 9, "disagree": 0}, "on_each_pair's_order": {"agree": 15, "disagree": 0, "too_close_to_tell": 21}}, "PBE0-D3(BJ) against ωB97M-V": {"on_each_member's_sign": {"agree": 9, "disagree": 0}, "on_each_pair's_order": {"agree": 17, "disagree": 0, "too_close_to_tell": 19}, "mean_difference": -6.39, "mean_absolute_difference_as_percent_of_the_mean_size": 3.5, "mean_absolute_difference_in_changes_between_members_as_percent_of_their_mean_size": 17.4}, "r²SCAN-D4 against ωB97M-V": {"on_each_member's_sign": {"agree": 9, "disagree": 0}, "on_each_pair's_order": {"agree": 16, "disagree": 0, "too_close_to_tell": 20}, "mean_difference": -14.6, "mean_absolute_difference_as_percent_of_the_mean_size": 8.0, "mean_absolute_difference_in_changes_between_members_as_percent_of_their_mean_size": 37.6}, "ωB97M(2) against ωB97M-V": {"on_each_member's_sign": {"agree": 9, "disagree": 0}, "on_each_pair's_order": {"agree": 15, "disagree": 0, "too_close_to_tell": 21}, "mean_difference": 6.94, "mean_absolute_difference_as_percent_of_the_mean_size": 3.8, "mean_absolute_difference_in_changes_between_members_as_percent_of_their_mean_size": 14.8}, "CCSD(T) against ωB97M-V": {"on_each_member's_sign": {"agree": 9, "disagree": 0}, "on_each_pair's_order": {"agree": 15, "disagree": 0, "too_close_to_tell": 21}, "mean_difference": 8.42, "mean_absolute_difference_as_percent_of_the_mean_size": 4.6, "mean_absolute_difference_in_changes_between_members_as_percent_of_their_mean_size": 18.0}}}]}